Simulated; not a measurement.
{"formula": "NdAgAs2", "space_group": "P4/nmm", "property": "electric field gradients and quadrupole couplings", "method": {"name": "r²SCAN", "program": "our DFT code", "known_error": "In our tests on 74 crystals, 83 quadrupole couplings of various elements lay typically 10% from the measured ones, and within 25% four times in five, though small ones can be far off."}, "notes": ["The gradients are for atoms at rest. Vzz is the tensor's principal value of largest size. A coupling is the size of eQVzz/h, for the isotope's tabulated quadrupole moment Q (Stone, IAEA, INDC(NDS)-0833, 2021). A site's number counts its element's sites in the structure's order.", "In our tests on five metals of lanthanides with 4f in the core, each relaxed in both codes, our DFT code's and VASP's gradients at atoms other than the lanthanide and Pt differed by up to a quarter, and small ones and their asymmetries by more.", "Any hyperfine field from the 4f moments of Nd is left out.", "The remaining notes are on the crystal's structure and ground state.", "A real form can lie above another if it is made at high pressure or temperature. DFT can also misrank two forms, as r²SCAN puts rutile above anatase, and hcp Co above bcc.", "Nd is calculated as trivalent, with its 4f electrons held in the core, so their moment and levels are left out. Its PAW file is pslibrary's, regenerated with an added f projector that was set by agreement with VASP."], "caution": "Some of these results are doubtful; see the notes after them.", "values": {"sites": {"Nd": {"Vzz_1e21_V_per_m2": null}, "Ag": {"Vzz_1e21_V_per_m2": 0.27, "asymmetry": 0.0}, "As1": {"Vzz_1e21_V_per_m2": -32.4, "asymmetry": 0.0, "Vzz_axis": "along c", "isotope": "75As", "quadrupole_coupling_size_MHz": 244, "highest_NQR_line_MHz": 122}, "As2": {"Vzz_1e21_V_per_m2": 9.82, "asymmetry": 0.0, "Vzz_axis": "along c", "isotope": "75As", "quadrupole_coupling_size_MHz": 73.8, "highest_NQR_line_MHz": 36.9}}}, "structure": {"origin_choice": 2, "cell": {"a": 4.033, "c": 10.68}, "sites": [["Nd", "2c", 0.25, 0.25, 0.2727], ["Ag", "2a", 0.75, 0.25, 0], ["As", "2b", 0.75, 0.25, 0.5], ["As", "2c", 0.25, 0.25, 0.8239]], "relaxed_in": "r²SCAN", "starting_structure": "a measured one from the Crystallography Open Database"}, "ground_state": {"method": "r²SCAN", "program": "our DFT code", "energy_above_hull_meV_per_atom": 12, "magnetic_order_without_4f_moments": "none"}, "notes_on_the_results": {"notes": ["In 10²¹ V/m², Vzz comes out as +4.61 (asymmetry 0.00) at Nd. That isn't given as a value, since the 4f electrons are frozen as a round shell, which leaves out their own gradient.", "By Löwdin's projections, As1's p orbital along the axis of Vzz holds 1.44 electrons, and the two across it 1.00 each on average; As2's p orbital along the axis of Vzz holds 1.32 electrons, and the two across it 1.36 each on average. These counts move charge from anions to cations, so they compare only between sites with like neighbours, and to about 0.03 electron. In our tests such counts followed large changes of a gradient, but not always those of about 10%.", "At Ag, a coarser mesh of k-points may change the gradient by up to a quarter, or by 0.04 × 10²¹ V/m² where it is small.", "The remaining notes are on the crystal's structure and ground state.", "The crystal's relaxation began in space group Pmmn with 8 atoms in the primitive cell, and ended within 0.03 Å of the higher symmetry of space group P4/nmm.", "The crystal lies 12 meV per atom above another structure of this formula, one from the Materials Project in space group Pnma."]}, "run_times": {"this_property": ["Our DFT code, r²SCAN single point with electric field gradients (8 atoms, 2,250 k-points): 21 s on 16 vCPUs (AMD EPYC).", "Our DFT code, r²SCAN single point with electric field gradients (8 atoms, 1,024 k-points): 25 s on 4 vCPUs (AMD EPYC).", "Our DFT code, r²SCAN single point (8 atoms, 486 k-points): 24 s on 4 vCPUs (AMD EPYC).", "Together these used 8.9 vCPU-minutes."]}}